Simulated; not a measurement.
{"formula": "IrIn3F", "space_group": "Cmmm", "property": "relaxed structure and formation energy", "method": {"name": "r²SCAN+rVV10", "program": "dft"}, "notes": ["A learned potential took the relaxation's first steps, and DFT finished it. No distortion of lower symmetry was looked for, except any that an order of spins or orbitals brings, so the crystal may be unstable against one.", "The values with spin–orbit coupling rest on a further run, with no atom moved. All the others leave it out.", "The hull is built from a list of measured and predicted phases of these elements, in the same method. Most of those were relaxed by a learned potential and then loosely by DFT, which in a few left the potential's cell as it was.", "In our tests the cohesive energies of 22 transition metals missed by 0.4 eV per atom on average, and a compound carries its elements' errors in proportion.", "The states at the Fermi level are averaged over about 0.1 eV.", "A label such as In1 counts that element's sites, in the structure's order.", "The formation energy is relative to fcc Ir, fcc In and F₂ molecules.", "Our list of phases has no other structure of this formula, so none was compared."], "values": {"formation_energy_eV_per_atom": -0.821, "energy_above_hull_meV_per_atom": 131, "cohesive_energy_eV_per_atom": 4.11, "band_gap_eV": 0.0, "states_at_fermi_level_per_eV_per_atom": 0.29, "unenhanced_sommerfeld_coefficient_mJ_per_K2_per_mol_of_atoms": 0.69, "density_g_per_cm3": 6.98, "volume_Å3_per_atom": 26.45, "magnetic_order": "none", "formation_energy_with_spin_orbit_eV_per_atom": -0.813, "band_gap_with_spin_orbit_eV": 0.0, "states_at_fermi_level_with_spin_orbit_per_eV_per_atom": 0.3, "dimensions_of_bonding": 3, "is_polar": false, "nearest_neighbours_Å": {"In–F": 2.33, "Ir–In": 2.55}, "neighbours": {"Ir": "6 In (3 at 2.55, 1 at 2.56 and 2 at 2.61 Å) [octahedron, angles 76 to 104°]", "In1": "2 Ir at 2.55 Å (180° apart)", "In2": "2 Ir at 2.56 Å (180° apart) and 4 F at 2.85 Å", "In3": "2 Ir at 2.55 Å (180° apart)", "In4": "2 F at 2.33 Å (67° apart) and 2 Ir at 2.61 Å", "F": "4 In (2 at 2.33 and 2 at 2.85 Å, the nearest two 113° apart)"}, "shortest_distances_of_other_pairs_Å": {"In–In": 3.2}, "lowest_mixture_of_other_formulas": [{"formula": "IrIn3", "space_group": "Pnma", "share_of_atoms": 0.533, "formation_energy_eV_per_atom": -0.267, "structure_is_from": "the Materials Project"}, {"formula": "InF3", "space_group": "Pnma", "share_of_atoms": 0.267, "formation_energy_eV_per_atom": -2.841, "structure_is_by_analogy": true}, {"formula": "IrIn2", "space_group": "Fm-3m", "share_of_atoms": 0.2, "formation_energy_eV_per_atom": -0.257, "structure_is_from": "Alexandria"}], "energy_above_that_mixture_meV_per_atom": 131}, "structure": {"cell": {"a": 10.19, "b": 10.235, "c": 5.072}, "sites": [["Ir", "4i", 0, 0.2494, 0], ["In", "2a", 0, 0, 0], ["In", "2b", 0.5, 0, 0], ["In", "4e", 0.25, 0.25, 0], ["In", "4j", 0, 0.3101, 0.5], ["F", "4h", 0.3732, 0, 0.5]], "relaxed_in": "r²SCAN+rVV10", "before_relaxation": {"source": "a calculated one from the Open Quantum Materials Database", "space_group": "Cmmm", "cell": {"a": 10.293, "b": 10.336, "c": 5.133}, "sites": [["Ir", "4i", 0, 0.2493, 0], ["In", "2a", 0, 0, 0], ["In", "2b", 0.5, 0, 0], ["In", "4e", 0.25, 0.25, 0], ["In", "4j", 0, 0.3092, 0.5], ["F", "4h", 0.3696, 0, 0.5]]}}, "notes_on_the_results": {"notes": ["Through its 4 F, In2 shares edges with 6 In. Through its 2 F, In4 shares edges with 3 In. That count leaves out Ir.", "The InF₃ in the mixture lies 9 meV per atom below a measured form, which is in space group R-3c (COD 1535574).", "No moments survive from a start with parallel spins."], "on_the_method": {"known_error": "On compounds with a large volume per atom in our tests, it missed measured formation enthalpies by 0.06 eV per atom and volumes by 1.7% on average. Its competing phases and elements may have used any of our builds. Put on one zero, their energies agreed within 0.13 meV per atom in nine of ten, but about one magnetic run in fifty ended in another state."}}, "run_times": {"relaxation_and_ground_state": ["The learned potential PET-MAD, first guess at the structure, which DFT may not use (10 atoms): 10 s on 4 vCPUs (Intel Xeon).", "r²SCAN+rVV10 single point, 2 runs (10 atoms): 11 s (128 k-points, light settings) and 12 s (48 k-points, spin-polarised) on 4 vCPUs (AMD EPYC).", "r²SCAN+rVV10 single point, 2 runs (10 atoms): 5 s (128 k-points, spin-polarised, light settings) and 9 s (320 k-points) on 16 vCPUs (AMD EPYC).", "r²SCAN+rVV10 relaxation (10 atoms, 144 k-points, 5 steps): 11 s on 16 vCPUs (AMD EPYC).", "r²SCAN+rVV10 single point with band energies (10 atoms, 160 k-points, bands at 154 k-points): 10 s on 16 vCPUs (AMD EPYC).", "r²SCAN+rVV10 single point with density of states (10 atoms, 64 k-points, 512-point k-mesh for the density of states): 11 s on 16 vCPUs (AMD EPYC).", "r²SCAN+rVV10+SOC single point with density of states (10 atoms, 64 k-points, 512-point k-mesh for the density of states): 24 s on 16 vCPUs (AMD EPYC).", "Together these used 21 vCPU-minutes."]}}